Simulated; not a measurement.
{"material": "amorphous B₆₅H₃₅ at 1.476 g/cm³", "family": "covalent amorphous films", "design": {"base": "B", "second": "H", "second_percent": 35, "third": null, "third_percent": 0, "fourth": null, "fourth_percent": 0, "packing": 74}, "nominal_atomic_percent": {"B": 65.0, "H": 35.0}, "method": "One cell of this glass, which learned potentials quenched from the melt and DFT then relaxed. One cell's values scatter about the glass's. Springs hindered gas molecules from forming while it was hot, and where there is Si they also hinder any O from bonding to C or H. The density is an input. So fast a quench leaves far more dangling bonds than a real film has, and the composition may really crystallise or unmix. VASP then calculated the cells in r²SCAN+rVV10 at one k-point, without spin. A cell counts as relaxed if no force is over 0.15 eV/Å. A learned potential proposes how the ions follow a strain or a field, and directions in which it slides are pinned. That can leave one cell's modulus a fifth too high. The moduli are Voigt's averages, an upper bound. Neighbours are counted within 0.4 Å of the sum of their covalent radii but not across four-membered rings, and their means are over the atoms other than hydrogen. The mean bond length averages each kind of bond's median, and leaves out bonds to hydrogen. The formation energy is from the elements' crystals and molecules, whose runs had their own cutoff and k-meshes, with no correction. The electrons' responses are plain r²SCAN's. The spectrum is of independent electrons on a finer mesh, with the empty bands raised by HSE06's shift. The index is at 633 nm, from ε∞ in a finite field, with that spectrum's dispersion. A defect's absorption can pull a cell's index below √ε∞.", "check_against_measurements": {"summary": "Against measurements on deposited films, at their measured densities, this method's mean error, and its root-mean-square error in a change, were: Young's modulus 15% high and 31% (9 cases, and 4 with no value); index 31% high and 76% (10 cases, and 7 with no value); dielectric constant κ 4% low and 23% (13 cases, and 1 with no value). Over amorphous materials of all sorts, they were 1% high and 2% for 50 bond lengths, and 1% high and 13% for 53 coordination numbers. The index did no better than predicting no change. No formation energy or thermal conductivity was compared.", "properties": {"Young's modulus": {"bar": "missed, with an error in a change of 31%, against a bar of 22% and 143% for predicting no change", "least_change_taken_as_resolved": "37%"}, "dielectric constant κ": {"bar": "missed, with an error in a change of 23%, against a bar of 15% and 40% for predicting no change", "least_change_taken_as_resolved": "27%"}, "mean bond length": {"bar": "missed, with an error in a change of 2.7% among films, against a bar of 2% and 22% for predicting no change", "least_change_taken_as_resolved": "4%"}, "mean coordination number": {"bar": "missed, with an error in a change of 13% (15% among films), against a bar of 10% and 69% for predicting no change", "least_change_taken_as_resolved": "17%"}}, "failed": {"refractive index": "an error in a change of 76%, against a bar of 3.5% and 18% for predicting no change"}}, "atoms_in_the_cell": {"B": 87, "H": 47}, "density_g_per_cm3": 1.476, "youngs_modulus_gpa": 79.261, "mean_coordination": 6.138, "mean_bond_length_angstrom": 1.787, "formation_energy_ev_per_atom": 0.057, "pressure_gpa": -0.331, "refractive_index": 2.437, "bulk_modulus_gpa": 43.724, "shear_modulus_gpa": 33.084, "electronic_dielectric_constant": 5.242, "hse06_gap_between_levels_at_gamma_ev": 1.674, "failures": [], "structure_from_the_learned_potential": {"cubic_cell_side_angstrom": 10.358, "positions_angstrom": {"B": [[2.988, 9.392, 1.892], [5.588, 7.191, 1.308], [8.138, 5.354, 3.367], [3.74, 8.75, 9.301], [6.361, 2.201, 4.668], [4.747, 9.689, 8.145], [10.228, 6.815, 5.602], [4.684, 6.966, 7.317], [2.315, 7.009, 3.749], [4.714, 0.921, 7.493], [8.884, 7.036, 1.009], [0.34, 3.767, 9.601], [2.472, 0.385, 0.92], [7.238, 7.403, 0.525], [3.633, 8.386, 7.546], [5.704, 3.681, 3.915], [6.794, 6.558, 3.776], [5.398, 6.116, 2.612], [5.434, 1.239, 1.215], [4.837, 7.483, 10.05], [6.311, 0.584, 10.204], [7.336, 8.282, 3.254], [2.29, 8.719, 3.361], [5.456, 9.256, 9.707], [7.925, 5.673, 0.547], [6.435, 8.992, 8.239], [3.748, 1.401, 3.388], [6.498, 4.891, 3.015], [1.47, 1.48, 0.01], [9.826, 0.003, 8.64], [0.82, 6.351, 4.219], [8.681, 7.096, 2.929], [3.916, 0.543, 1.91], [8.567, 1.066, 9.075], [0.41, 2.65, 0.569], [3.917, 1.335, 6.114], [2.317, 8.527, 6.385], [8.72, 2.44, 8.087], [0.087, 2.816, 8.149], [9.964, 1.893, 9.586], [3.992, 1.321, 8.942], [7.712, 4.535, 1.854], [2.337, 2.214, 4.072], [2.527, 9.151, 0.165], [6.247, 5.397, 1.268], [6.376, 7.325, 7.707], [4.953, 0.92, 4.645], [5.443, 1.904, 6.134], [8.841, 0.797, 7.36], [1.569, 4.85, 5.271], [9.898, 7.524, 4.057], [1.624, 3.554, 8.408], [4.201, 8.722, 0.743], [4.386, 4.261, 4.877], [2.782, 3.679, 4.959], [5.709, 7.751, 2.975], [0.91, 7.661, 3.01], [1.922, 3.167, 10.111], [5.25, 2.139, 3.341], [5.361, 1.93, 9.873], [3.964, 1.249, 0.306], [5.669, 9.886, 1.045], [0.524, 9.187, 4.11], [2.474, 2.163, 5.859], [6.526, 8.602, 1.749], [5.785, 3.55, 5.664], [1.33, 2.04, 7.218], [0.711, 7.871, 6.7], [5.367, 6.403, 8.799], [9.858, 8.493, 5.531], [5.342, 8.544, 6.939], [0.233, 0.44, 7.045], [2.205, 9.594, 4.91], [0.832, 1.084, 8.584], [9.836, 2.085, 6.702], [3.697, 7.045, 8.753], [6.469, 7.721, 9.417], [1.803, 6.851, 5.571], [2.956, 0.762, 4.835], [3.821, 3.269, 3.435], [4.04, 3.186, 6.256], [0.842, 9.51, 6.049], [2.798, 0.379, 9.675], [3.023, 8.073, 4.862], [9.072, 5.595, 1.918], [2.331, 1.908, 8.834], [8.222, 8.425, 1.757]], "H": [[5.387, 10.182, 4.554], [4.299, 5.779, 2.816], [4.448, 6.206, 6.453], [8.91, 9.378, 1.566], [7.843, 3.377, 1.588], [2.321, 5.82, 6.09], [10.179, 5.173, 1.914], [5.563, 5.259, 9.028], [2.133, 4.477, 7.887], [3.537, 3.82, 2.421], [10.357, 10.095, 3.527], [7.355, 9.675, 8.047], [2.963, 6.187, 3.228], [8.044, 5.237, 9.809], [9.659, 2.589, 5.642], [8.651, 4.857, 4.317], [5.706, 3.043, 9.684], [2.725, 6.422, 9.024], [1.322, 2.228, 3.456], [6.48, 4.244, 6.329], [8.077, 0.302, 6.61], [0.093, 2.828, 1.69], [4.339, 5.435, 4.925], [1.581, 8.458, 10.337], [8.782, 8.899, 5.816], [7.931, 3.326, 8.052], [0.519, 7.581, 7.837], [4.901, 8.352, 3.57], [7.493, 9.062, 4.13], [5.591, 8.933, 5.857], [7.482, 1.848, 4.533], [2.827, 3.693, 0.318], [9.786, 7.343, 0.3], [3.953, 3.647, 7.344], [5.566, 4.766, 0.534], [10.15, 4.809, 9.709], [0.687, 4.494, 5.964], [0.823, 5.096, 4.026], [9.601, 5.957, 6.124], [5.999, 1.376, 7.233], [5.957, 2.019, 2.087], [6.711, 6.576, 4.965], [7.672, 0.595, 9.977], [7.297, 6.851, 7.121], [9.904, 9.274, 9.113], [4.165, 7.875, 4.976], [0.72, 7.578, 1.85]]}}, "structure_relaxed_by_dft": {"cubic_cell_side_angstrom": 10.358, "positions_angstrom": {"B": [[2.912, 9.246, 1.947], [5.72, 7.245, 1.43], [8.25, 5.405, 3.268], [3.649, 8.536, 9.376], [6.434, 2.282, 4.613], [4.449, 9.717, 8.333], [10.145, 6.753, 5.734], [4.782, 7.035, 7.295], [2.067, 6.889, 3.675], [4.778, 1.061, 7.421], [8.93, 7.078, 0.804], [0.351, 3.691, 9.584], [2.508, 0.177, 0.795], [7.302, 7.59, 0.489], [3.548, 8.278, 7.541], [5.793, 3.717, 3.892], [6.802, 6.484, 3.898], [5.436, 6.186, 2.715], [5.26, 1.244, 1.295], [4.956, 7.54, 10.087], [6.246, 0.644, 10.253], [7.655, 8.197, 3.277], [2.084, 8.676, 3.39], [5.405, 9.269, 9.81], [7.862, 5.763, 0.472], [6.246, 9.298, 8.287], [3.775, 1.332, 3.335], [6.57, 4.947, 3.028], [1.651, 1.48, 0.074], [9.828, 0.136, 8.794], [0.646, 6.256, 4.327], [9.052, 7.144, 2.641], [3.961, 0.304, 1.89], [8.537, 1.184, 9.071], [0.5, 2.61, 0.558], [3.959, 1.291, 6.044], [2.261, 8.376, 6.38], [8.735, 2.467, 8.001], [0.129, 2.848, 8.085], [9.947, 1.957, 9.534], [3.951, 1.134, 8.832], [7.699, 4.601, 1.745], [2.299, 2.098, 4.042], [2.491, 8.894, 0.262], [6.199, 5.458, 1.307], [6.421, 7.656, 7.685], [5.017, 0.924, 4.574], [5.439, 1.938, 6.007], [8.871, 0.804, 7.362], [1.523, 4.726, 5.292], [9.745, 7.581, 4.253], [1.691, 3.493, 8.35], [4.276, 8.544, 1.024], [4.352, 4.247, 4.818], [2.768, 3.605, 4.894], [5.959, 7.776, 3.134], [0.586, 7.625, 3.09], [2.004, 3.173, 10.09], [5.23, 2.186, 3.302], [5.193, 1.897, 9.925], [3.694, 1.268, 0.218], [5.742, 9.949, 1.143], [0.422, 9.223, 4.259], [2.452, 2.063, 5.789], [6.678, 8.656, 1.786], [5.823, 3.596, 5.593], [1.346, 1.989, 7.194], [0.647, 7.828, 6.811], [5.56, 6.55, 8.758], [9.788, 8.469, 5.709], [5.169, 8.738, 6.987], [0.32, 0.401, 7.141], [2.156, 9.531, 4.933], [0.918, 1.081, 8.653], [9.867, 2.06, 6.68], [3.817, 6.932, 8.767], [6.512, 7.934, 9.407], [1.703, 6.762, 5.616], [2.942, 0.678, 4.797], [3.751, 3.219, 3.368], [4.044, 3.137, 6.196], [0.824, 9.462, 6.126], [3.209, 10.17, 9.618], [2.896, 7.94, 4.784], [9.116, 5.6, 1.756], [2.408, 1.89, 8.848], [8.381, 8.5, 1.657]], "H": [[5.551, 10.236, 4.468], [4.312, 5.922, 2.899], [4.623, 6.264, 6.42], [9.055, 9.475, 1.516], [7.826, 3.447, 1.45], [2.257, 5.73, 6.094], [10.2, 5.125, 1.66], [5.904, 5.437, 8.956], [2.169, 4.437, 7.838], [3.479, 3.798, 2.366], [10.204, 10.106, 3.707], [7.031, 10.119, 8.047], [2.647, 6.102, 3.019], [7.981, 5.326, 9.731], [9.79, 2.457, 5.566], [8.825, 4.872, 4.158], [5.411, 3.046, 9.715], [2.978, 6.139, 9.048], [1.268, 2.08, 3.451], [6.461, 4.305, 6.301], [8.109, 0.278, 6.633], [0.135, 2.863, 1.653], [4.259, 5.421, 4.883], [1.526, 8.228, 0.049], [8.732, 8.849, 6.073], [7.973, 3.372, 7.891], [0.437, 7.603, 7.962], [5.254, 8.505, 3.73], [7.804, 9.036, 4.102], [5.301, 9.173, 5.904], [7.548, 1.892, 4.479], [2.839, 3.846, 0.242], [9.821, 7.305, 0.047], [3.967, 3.585, 7.293], [5.44, 4.823, 0.646], [10.096, 4.699, 9.682], [0.669, 4.417, 6.047], [0.65, 4.998, 4.131], [9.468, 5.913, 6.228], [5.994, 1.527, 7.258], [5.9, 2.06, 2.065], [6.729, 6.468, 5.082], [7.576, 0.737, 9.993], [7.374, 7.35, 7.049], [9.897, 9.481, 9.412], [4.04, 7.688, 4.754], [0.569, 7.518, 1.905]]}}, "run_times": ["melt and quenches on learned NEPs in LAMMPS, and an anneal on PET-MAD-S 1.6, 6 runs (132 to 134 atoms): 5,467 to 5,617 s each on 4 vCPUs (AMD EPYC).", "r²SCAN+rVV10 relaxation in VASP, 4 runs (132 to 134 atoms): 661 to 1,937 s each on 16 vCPUs (AMD EPYC).", "r²SCAN response to a field in VASP, with no result: 69 s on 16 vCPUs (AMD EPYC).", "r²SCAN+rVV10 elastic constants in VASP, 4 runs (132 to 134 atoms): 554 to 1,922 s each on 16 vCPUs (AMD EPYC, Intel Xeon).", "HSE06 levels in VASP, 3 runs (132 to 134 atoms): 66 to 85 s each on 16 vCPUs (AMD EPYC).", "r²SCAN optical spectrum in VASP, 3 runs (132 to 134 atoms): 284 to 388 s each on 16 vCPUs (AMD EPYC).", "r²SCAN response to a field in VASP, 2 runs (134 atoms): 409 to 644 s each on 16 vCPUs (AMD EPYC, Intel Xeon).", "r²SCAN+rVV10 force constants in VASP (134 atoms): 556 s on 16 vCPUs (Intel Xeon).", "r²SCAN+rVV10 force constants in VASP, with no result: 535 s on 16 vCPUs (AMD EPYC)."]}